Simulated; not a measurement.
{"formula": "Na2SO4", "space_group": "Fddd", "property": "orbital make-up of the electronic states", "method": {"name": "r²SCAN, with Löwdin's projections of the states", "program": "our DFT code", "known_error": "In our tests on 61 crystals, our DFT code and VASP agreed within 0.05 eV on a centre and 1 point on a share nine times in ten, but another choice of orbitals often changes a share by 10 to 60% of itself, and typically moves a centre by 0.1 eV, or by 0.3 for an early metal's d and 0.7 for a metal's p."}, "notes": ["Our DFT code projects the states on free atoms' orbitals, made orthogonal by Löwdin's method, and our own script averages over energy, so counts and shares are approximate.", "A shell's centre is the mean energy of the middle 80% of its filled states, over all its element's atoms, and its marks are the means around their 10% and 90% points. Its count includes its share of the bonds, so a formally empty shell has one too.", "What a shell has below the lowest energy that is counted, as in the 2s bands of N, O and F, is left out, so its count can be short.", "Energies are from the valence-band top, and states are counted down to −12 eV. A shell may have gaps between its marks, so its centre is a mean and needn't be a level. Weight in a distant band can pull a mark far out, and the centre too.", "The shares of the highest filled and the lowest empty state are means over any states that are degenerate with them. Those within 0.3 eV can differ, since a flatter band nearby can outweigh that state.", "The remaining notes are on the crystal's structure and ground state.", "The gap in r²SCAN is typically 20 to 30% too narrow, by our tests."], "caution": "Some of these results are doubtful; see the notes after them.", "structure": {"origin_choice": 2, "cell": {"a": 5.855, "b": 9.73, "c": 12.268}, "sites": [["Na", "16f", 0.125, 0.4401, 0.125], ["S", "8a", 0.125, 0.125, 0.125], ["O", "32h", 0.0213, 0.285, 0.4433]], "relaxed_in": "r²SCAN", "starting_structure": "a measured one from the Crystallography Open Database"}, "values": {"filled_shells": {"S 3p": {"electrons_per_atom": 1.2, "centre_eV": -5.89, "lower_mark_eV": -6.2, "upper_mark_eV": -4.6}, "O 2p": {"electrons_per_atom": 5.0, "centre_eV": -2.6, "lower_mark_eV": -6.3, "upper_mark_eV": -0.3}}, "shares_within_0.3_eV_of_the_valence_band_top_percent": {"O 2p": 99, "the rest": 1}, "shares_within_0.3_eV_of_the_conduction_band_bottom_percent": {"O 2p": 3, "the rest": 97}, "shares_of_the_highest_filled_state_percent": {"O 2p": 99, "the rest": 1}, "shares_of_the_lowest_empty_state_percent": {"O 2p": 1, "the rest": 99}}, "ground_state": {"method": "r²SCAN", "program": "our DFT code", "energy_above_hull_meV_per_atom": 0, "magnetic_order": "none"}, "notes_on_the_results": {"notes": ["The rest of the states lies in shells that aren't named, such as most elements' outer s, or in no orbital, as between the atoms. At the conduction-band bottom it is so large that the named shells are a poor description. Most metals' empty p shells aren't projected on, so their neighbours' counts and shares take in part of that weight."]}, "run_times": {"this_property": ["Our DFT code, r²SCAN single point with density of states (14 atoms, 6×6×6 k-mesh, 12×12×12 k-mesh for the density of states): 18 s on 16 vCPUs (AMD EPYC)."]}}